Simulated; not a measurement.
{"formula": "Sr2LaInSe5", "space_group": "Cmc2_1", "property": "spin–orbit splittings at the band edges", "method": {"name": "r²SCAN with spin–orbit coupling", "program": "dft", "known_error": "In our tests on 11 semiconductors with no atom heavier than tellurium, r²SCAN's split-off energies were typically 5% under the measured ones (in Carrier and Wei, arXiv:cond-mat/0403409), while its gaps are usually too narrow, and its spin splittings have had only one test against measurement (Sakano et al., arXiv:1205.3005)."}, "notes": ["The bands, and so the gap, were made self-consistent with spin–orbit coupling, with no atom moved.", "The remaining notes are on the crystal's structure and ground state.", "The gap in r²SCAN+rVV10 is typically 20 to 30% too narrow, by our tests."], "values": {"r²SCAN_gap_without_the_coupling_eV": 1.73, "r²SCAN_gap_with_the_coupling_eV": 1.64, "valence_top_at": "Γ", "conduction_bottom_at": "Γ", "valence_spin_splitting_meV": 4, "valence_spin_splitting_coefficient_α_eV_Å": 0.23, "conduction_spin_splitting_meV": 0, "conduction_spin_splitting_coefficient_α_eV_Å": 0.16}, "structure": {"cell": {"a": 4.26, "b": 18.636, "c": 12.938}, "sites": [["Sr", "4a", 0, 0.1127, 0], ["Sr", "4a", 0, 0.1277, 0.3663], ["La", "4a", 0, 0.2123, 0.664], ["In", "4a", 0, 0.4541, 0.2388], ["Se", "4a", 0, 0.0463, 0.6223], ["Se", "4a", 0, 0.2888, 0.0062], ["Se", "4a", 0, 0.3193, 0.3234], ["Se", "4a", 0, 0.3677, 0.6802], ["Se", "4a", 0, 0.4933, 0.9181]], "relaxed_in": "r²SCAN+rVV10", "starting_structure": "a calculated one from the Alexandria database"}, "ground_state": {"method": "r²SCAN+rVV10", "program": "dft", "energy_above_hull_meV_per_atom": 39, "magnetic_order": "none"}, "notes_on_the_results": {"notes": ["Without the coupling, neither edge is a threefold level that lies clear of the other bands, so no split-off energy is given.", "Spins at the valence edge: the band's two branches lie 4.3 meV apart. The edge lies 0.012 Å⁻¹ from Γ, where time reversal makes them meet, and under 1 meV higher than the band there. Near Γ they part by 2αk, with a linear coefficient α of 0.23 eV Å along [0 1 0], 0.08 along [1 0 0], and next to nothing at right angles to both. The spins keep mostly to one axis, along [1 0 0]. Their component along it makes up 97% of their squared length, with each direction of k weighted by its splitting squared. But the spin–orbit field that splits the branches keeps less to one axis than the spins do, since they follow it more fully along some axes than along others. The field's share, which is the largest α² over the sum of α² along α's three principal axes, is 89%, and counts as the overall share. Rashba's pattern makes up 33% of the spins' squared length, with the same weights.", "Spins at the conduction edge: the band's two branches lie within 1 meV of each other. Near Γ they part by 2αk, with a linear coefficient α of 0.16 eV Å along [1 0 0] and next to nothing across it. The spins keep mostly to one axis, along [0 1 0]. Their component along it makes up 93% of their squared length, with each direction of k weighted by its splitting squared. Rashba's pattern makes up 76% of the spins' squared length, with the same weights."]}, "run_times": {"this_property": ["r²SCAN single point, 2 runs (18 atoms): 19 s (20 k-points) and 49 s (80 k-points) on 4 vCPUs (AMD EPYC).", "r²SCAN single point with band energies (18 atoms, 20 k-points, bands at 48 k-points): 24 s on 16 vCPUs (AMD EPYC).", "r²SCAN single point with band energies, 5 runs (18 atoms, 20 k-points): from 20 s (bands at 5 k-points) to 38 s (bands at 9 k-points) on 4 vCPUs (AMD EPYC), summing to 2.7 min.", "r²SCAN+SOC single point with band energies (18 atoms, 20 k-points, with a search for the band edges over many further k-points): 3.2 min on 16 vCPUs (AMD EPYC).", "Together these used 72 vCPU-minutes."]}}